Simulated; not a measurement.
{"formula": "Li3PuSe3", "space_group": "R-3", "property": "relaxed structure and formation energy", "method": {"name": "r²SCAN", "program": "dft", "known_error": "On compounds of Pa to Cm in our tests, with or without rVV10, it missed over 50 measured formation enthalpies by 0.07 to 0.08 eV per atom and 147 volumes by 2.2% on average."}, "notes": ["A learned potential took the relaxation's first steps, and DFT finished it. No distortion of lower symmetry was looked for, except any that an order of spins or orbitals brings, so the crystal may be unstable against one.", "The values with spin–orbit coupling rest on a further run, with no atom moved and the spins started along c. All the others leave it out. With Pa to Cm we haven't tested the coupling's effect on the formation energy against measurement, and it can differ much between functionals and between programs.", "The hull is built from a list of measured and predicted phases of these elements, in the same method. Most of those were relaxed by a learned potential and then loosely by DFT, which in a few left the potential's cell as it was.", "In our tests the cohesive energies of Th to Cm missed by up to 1 eV per atom.", "The density takes Pu's mass number as 244.", "Our list of phases has no other structure of this formula, so none was compared.", "A partly filled 5f shell has several states in r²SCAN, and a calculation can end in one that is up to 0.1 eV per atom above the lowest, with another gap and another ranking of the magnetic orders.", "The moments on plutonium are the spins alone, without the orbital moment, which opposes the spin and is usually as large or larger. The real moments on plutonium, and their order, may be quite different, or they may vanish. With five 5f electrons plutonium's real moment is about 1 μB at most, and with six it is zero, so a larger spin here doesn't mean a larger real moment.", "Plutonium has no stable isotope, so this crystal is radioactive.", "With spin–orbit coupling a gap in r²SCAN is usually too narrow, so it needn't be nearer the real one than the gap without.", "r²SCAN can choose the wrong magnetic order, or give one to a crystal that really has none."], "caution": "Some of these results are doubtful; see the notes after them.", "values": {"formation_energy_eV_per_atom": -1.601, "energy_above_hull_meV_per_atom": 16, "cohesive_energy_eV_per_atom": 3.82, "band_gap_eV": 0.96, "gap_is_direct": true, "least_direct_gap_eV": 0.96, "density_g_per_cm3": 5.16, "volume_Å3_per_atom": 23.07, "magnetic_order": "antiferromagnetic", "kind_of_order_is_decided_in_this_method": true, "net_moment_μB_per_formula_unit": 0.0, "formation_energy_with_spin_orbit_eV_per_atom": -1.587, "band_gap_with_spin_orbit_eV": 0.82, "dimensions_of_bonding": 3, "is_polar": false, "nearest_neighbours_Å": {"Li–Se": 2.56, "Pu–Se": 2.92}, "neighbours": {"Li": "4 Se at 2.56 to 2.63 Å [LiSe₄ tetrahedron, angles 102 to 125°]", "Pu": "6 Se (3 at 2.92 and 3 at 2.95 Å) [PuSe₆ octahedron, angles 87 to 96°]", "Se": "4 Li at 2.56 to 2.63 Å and 2 Pu at 2.92 and 2.95 Å"}, "shortest_distances_of_other_pairs_Å": {"Li–Li": 3.01, "Li–Pu": 3.55}, "lowest_mixture_of_other_formulas": [{"formula": "Li2Se", "space_group": "Fm-3m", "share_of_atoms": 0.643, "formation_energy_eV_per_atom": -1.429, "structure_is_from": "the Materials Project"}, {"formula": "Pu2Se3", "space_group": "Pnma", "share_of_atoms": 0.357, "formation_energy_eV_per_atom": -1.955, "structure_is_from": "the Materials Project"}], "energy_above_that_mixture_meV_per_atom": 16}, "structure": {"cell": {"a": 7.39, "c": 20.487}, "sites": [["Li", "18f", 0.0086, 0.309, 0.1219], ["Pu", "6c", 0, 0, 0.3338], ["Se", "18f", 0.0037, 0.3609, 0.9157]], "relaxed_in": "r²SCAN", "before_relaxation": {"source": "a calculated one from the Alexandria database", "space_group": "R-3", "cell": {"a": 7.38, "c": 20.354}, "sites": [["Li", "18f", 0.0083, 0.3085, 0.1213], ["Pu", "6c", 0, 0, 0.3339], ["Se", "18f", 0.0039, 0.3622, 0.9167]]}}, "notes_on_the_results": {"notes": ["Through its 4 Se, Li shares edges with 3 Li and 2 Pu, and corners with 6 Li (Li–Se–Li 98 to 121°) and 4 Pu. Through its 6 Se, Pu shares edges with 6 Li and 3 Pu, and corners with 12 Li.", "The formation energy is relative to bcc Li, distorted δ-Pu (not its usual form, antiferromagnetic in r²SCAN, unlike the real metal) and trigonal Se.", "In its magnetic order, a distortion strains the crystal by up to 0.4%, which is averaged out in the structure that is given.", "Its gap is called direct or indirect in the zone of the magnetic cell, which is twice as large as the crystal's primitive cell and folds its bands. r²SCAN puts the filled 5f levels of plutonium too high and the empty ones too low, so the real gap may be much wider than r²SCAN's.", "Its band edges weren't searched for again with spin–orbit coupling, so its gap with that may be too wide."]}, "run_times": {"relaxation_and_ground_state": ["The learned potential PET-OMat, first guess at the structure, which DFT may not use (14 atoms): 7 s on 4 vCPUs (AMD EPYC).", "r²SCAN single point (14 atoms, 50 k-points, spin-polarised): 95 s on 4 vCPUs (Intel Xeon).", "r²SCAN single point, 16 runs (spin-polarised): from 36 s (28 atoms, 81 k-points, light settings) to 14 min (28 atoms, 100 k-points, light settings) on 16 vCPUs (Intel Xeon), summing to 80 min.", "r²SCAN single point (28 atoms, 64 k-points, spin-polarised): 14 min on 32 vCPUs (Intel Xeon).", "r²SCAN relaxation, with its SCF unconverged (14 atoms, 4×4×4 k-mesh, spin-polarised, 1 step): 62 s on 16 vCPUs (Intel Xeon).", "r²SCAN relaxation, 5 runs (spin-polarised): from 3.1 min (28 atoms, 32 k-points, 5 steps) to 13 min (28 atoms, 64 k-points, 6 steps) on 16 vCPUs, summing to 41 min.", "r²SCAN single point, with its SCF unconverged (28 atoms, 64 k-points, spin-polarised): 12 min on 16 vCPUs (Intel Xeon).", "r²SCAN single point with band energies, 3 runs (28 atoms, spin-polarised): from 98 s (18 k-points, bands at 14 k-points) to 5.0 min (64 k-points, bands at 101 k-points) on 16 vCPUs (Intel Xeon), summing to 12 min.", "r²SCAN+SOC single point with band energies (28 atoms, 18 k-points, bands at 14 k-points): 41 min on 16 vCPUs (Intel Xeon).", "Together these used 57 vCPU-hours."]}}